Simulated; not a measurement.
{"property": "capture of carriers at a defect's level", "host": "4H-SiC", "formula": "SiC", "space_group": "P6_3mc", "defect": "Si on a site of C next to Si on a site of C", "symbol": "Si_C–Si_C", "level": "(+1/0)", "lies_on": "the hexagonal site of C and the hexagonal site of C", "method": "Every value is calculated by DFT, and not measured, in our plane-wave PAW DFT code. Each is under its method's name: the screened hybrid HSE06; DD-r²SCAN, which is r²SCAN with a share of 1/ε∞ = 0.151 of unscreened exact exchange; the middle-range hybrid HISS; or plain r²SCAN, whose gap is too narrow. The cell has 160 sites, on r²SCAN's lattice, with a shifted 2×2×2 k-mesh and smooth cutoffs centred on 390 eV (HSE06, DD-r²SCAN, HISS and r²SCAN). Each charge's start came from a search of many sites, shapes and spins in r²SCAN and HSE06, on an earlier build. HSE06 relaxed those starts. To find two states that a downhill path joins, one charge's structure is then given the other charge and relaxed. Each method relaxed both states at those spins, and followed each along the line through the minima, with closed shells kept unpolarised. Lower electronic states were searched for at both minima's structures, and not at the other points. The points take a looser SCF tolerance than the default, which moved a test's energy by under 0.2 meV. Where the carrier leaves its orbital on the defect, the difference of the two curves is extended as a straight line. Levels have Kumagai and Oba's correction (Phys. Rev. B 89, 195205), and count from that method's own band edges. The ions beyond the cell are added, as a second vibration that a point charge displaces, to the relaxation energies, Huang–Rhys factors, light, barriers and cross-sections. Cross-sections follow Alkauskas, Yan and Van de Walle (Phys. Rev. B 90, 075202), on each method's anharmonic curves. All take HSE06's electron–phonon coupling with the bands within 26 meV of the edge, uncorrected for the cell's charge, and a point charge's Sommerfeld factor at HSE06's harmonic mean mass. That analysis is by our own code. There is no spin–orbit coupling, dispersion term, vibrational entropy or narrowing of the gap by vibrations.", "lab_check": {"result": "This kind missed most of the marks that were set before it was compared with measurements. Only its levels passed. The figures are HSE06's, mostly for Si, Ge and GaN, and no gate oxide or silicon nitride was checked.", "levels": "Passed in HSE06 and DD-r²SCAN, and missed in the other two. 55 of 57 were found, and missed by 0.13 eV on average (10% of the gap), and by up to 0.67. DD-r²SCAN's missed by 0.13, HISS's by 0.18 and r²SCAN's by 0.28. Differences within a host missed by 0.14 eV, which is 90% of their mean size, though those over 0.2 eV had the right sign in 93% of pairs. The only three in oxides (Ga₂O₃ and ZnO) were all about 0.4 eV too shallow (34 to 71% of their depth). HSE06's gaps of GaN and AlN are 8% too narrow, and the other hybrids' 5 to 16% too wide. Oxides' gaps may be further off.", "relaxation_energies": "Missed. 20 were too large by 0.17 eV on average (53% of the measured mean), as an offset and not a factor, and the other hybrids' were larger still. In GaN about 0.07 eV of that comes from how the measured ones are defined. Changes within a host were good to 28%, and those over 0.1 eV had the right sign in 96% of pairs. Ten phonon energies were 37% too low, largely as they leave out the ions beyond the cell.", "light": "Missed. All 16 energies were too low, by 0.45 eV on average (17%; DD-r²SCAN's missed by 12% and HISS's by 11%) and by up to 1.3 in ZnO, though changes over 0.2 eV within a host all had the right sign. Ten widths in GaN were within 11% on average, but their order was unreliable.", "cross_sections": "Missed badly. 30 of 44 got a value. The 16 that release under three times their relaxation energy were off by a median factor of 10, and by up to 10⁵. The other 14 were off by a median factor of about 6,000, and by up to 10¹⁰ or more, nearly all too low, as were all 7 at attractive centres.", "barriers": "Missed. The cross-sections' own had a value for only 11, which missed by 0.02 eV on average, or as much as their size. Of the 16 classical barriers on the curves, 8 were under 0.1 eV, and the rest were 0.12 to 2.3 eV. So a high barrier or a small cross-section here doesn't show that the real capture is slow."}, "known_error": "A random sample, of 69 levels of 25 defects, was repeated in HSE06 in a cell about twice as large, at one k-point. In gaps over 2 eV the levels moved by 0.3% of the gap on average, the relaxation energies by 1.5% of their mean and the barriers by 5% of theirs. In narrower gaps those were 1.3%, 7% and 27%, the last mostly in a few cases. Cross-sections typically moved under twofold, but at worst by over 10⁵ (in Ge). By the later, fuller set of those repeats, about one in nine distances between the minima, and one in seven Huang–Rhys factors, moved by 10% or more. Searching 26 crossings in all coordinates changed their barriers by about 20% of their mean, and lowered 5 by over 0.1 eV. In a small cell, VASP's HSE06 repeated 172 sums of the two relaxation energies to 0.3% of their mean in the wider gaps, and to 0.5% in the narrower. In one more it ended in another electronic state, and was 55% higher. A barrier that rests on an extended curve is rough. Searching 61 defects again, with three times the random moves, found a lower state at 7 of their 183 stable charges (4%).", "definitions": "Q is the mass-weighted distance along the straight line from the higher charge's minimum (x = 0) to the lower's (x = 1). A charge's relaxation energy is its energy at the other's structure above its own minimum. Its phonon energy is from the cell's curvature along Q about that minimum, and its Huang–Rhys factor counts the phonons in its relaxation. A barrier on the curves is the least classical energy at which the two states meet, with the carrier at its band's edge. Tunnelling or a crossing off the line can make a real activation energy far lower, and a repulsive centre's field adds to it. Marcus's is (released − λ)²/4λ, for the mean relaxation energy λ, where the two are within twofold. A capture is inverted if it releases more than the final charge's relaxation energy. Light's energies are vertical ones, between the level and that band's edge. They're given where they lie in the gap and both charges keep the carrier on the defect, and don't show that it glows. A width is at half height, for a Gaussian. It takes one vibration along the line for all those in the cell, and so is narrower than they would give wherever soft and stiff ones both take part. A cross-section is for direct capture by many phonons alone, into one final structure, and is the coefficient over √(3kT/m), with the density-of-states mass. It leaves out capture through excited or hydrogen-like states, other vibrations, Auger capture and light, so a real one can be far larger. The carrier is taken to be in its band, though many oxides trap holes by themselves. A host's atom between the sites, with an empty site beside it, has sometimes just swung aside by about 1 Å, with its bonds whole. A small v is a vacancy.", "notes_with_values_in_HSE06_unless_they_name_another_method": ["Some of these results are doubtful; see the notes after them."], "band_gap_eV": {"HSE06": 3.14, "DD-r²SCAN": 3.5, "HISS": 3.68, "r²SCAN": 2.61}, "level_above_valence_band_eV": {"HSE06": 1.17, "DD-r²SCAN": 1.3, "HISS": 1.36, "r²SCAN": 0.87}, "distance_between_the_minima_u½Å": {"HSE06": 1.17, "DD-r²SCAN": 1.16, "HISS": 1.19, "r²SCAN": 1.08}, "longest_move_of_an_atom_Å": {"HSE06": 0.11, "DD-r²SCAN": 0.11, "HISS": 0.11, "r²SCAN": 0.1}, "part_of_each_relaxation_energy_from_ions_beyond_the_cell_eV": 0.09, "states": [{"charge": 1, "net_spin_μB": 1, "structure_in_HSE06": "One Si lies on a 4-fold site of C, with 5 Si at 2.17 to 2.80 Å. One Si lies on a 4-fold site of C, with 5 Si at 2.17 to 2.80 Å. Those two atoms are 2.80 Å apart.", "relaxation_energy_eV": {"HSE06": 0.38, "DD-r²SCAN": 0.39, "HISS": 0.43, "r²SCAN": 0.34}, "phonon_energy_meV": {"HSE06": 42, "DD-r²SCAN": 43, "HISS": 44, "r²SCAN": 42}, "Huang_Rhys_factor": {"HSE06": 7.8, "DD-r²SCAN": 7.7, "HISS": 8.3, "r²SCAN": 6.8}}, {"charge": 0, "net_spin_μB": 0, "structure_in_HSE06": "One Si lies on a 4-fold site of C, with 4 Si at 2.14 to 2.17 Å. One Si lies on a 4-fold site of C, with 4 Si at 2.14 to 2.17 Å. Those two atoms are 3.01 Å apart.", "relaxation_energy_eV": {"HSE06": 0.42, "DD-r²SCAN": 0.43, "HISS": 0.46, "r²SCAN": 0.38}, "phonon_energy_meV": {"HSE06": 46, "DD-r²SCAN": 47, "HISS": 48, "r²SCAN": 47}, "Huang_Rhys_factor": {"HSE06": 7.9, "DD-r²SCAN": 8.0, "HISS": 8.5, "r²SCAN": 7.0}}], "electron_capture": {"reaction": "Si_C–Si_C(+1) + e⁻ → Si_C–Si_C(0)", "centre": "attractive", "energy_released_eV": {"HSE06": 1.97, "DD-r²SCAN": 2.2, "HISS": 2.32, "r²SCAN": 1.74}, "barrier_rests_on_an_extended_curve_in": "r²SCAN", "Marcus's_barrier_eV": {"HSE06": 1.53, "DD-r²SCAN": 1.97, "HISS": 1.98, "r²SCAN": 1.31}, "emitted_light_eV": {"HSE06": 1.55, "DD-r²SCAN": 1.77, "HISS": 1.86, "r²SCAN": 1.36}, "its_width_at_0_K_eV": {"HSE06": 0.38, "DD-r²SCAN": 0.38, "HISS": 0.4, "r²SCAN": 0.37}, "absorbed_light_that_frees_the_carrier_eV": {"HSE06": 2.35, "DD-r²SCAN": 2.59, "HISS": 2.74, "r²SCAN": 2.09}, "doubts_on_the_cross_section": "In HSE06 the capture releases over three times its relaxation energy, where one vibration gives far too little, and other routes usually take over. An attractive centre often captures much faster through its hydrogen-like states.", "direct_multiphonon_cross_section_at_300_K_cm²": {"HSE06": 3.8e-23, "DD-r²SCAN": "under 1e-24", "HISS": "under 1e-24", "r²SCAN": 8.8e-22}, "in_HSE06": {"coupling_eV_per_u½Å": 0.017, "coupling_taken_at": "Si_C–Si_C(0)", "Sommerfeld_factor_at_300_K": 9.5, "coefficient_at_300_K_cm³_per_s": 7.5e-16, "cross_section_cm²": {"150 K": 1.6e-23, "450 K": 1.7e-22}, "its_activation_energy_near_300_K_eV": 0.07}}, "hole_capture": {"reaction": "Si_C–Si_C(0) + h⁺ → Si_C–Si_C(+1)", "centre": "neutral", "energy_released_eV": {"HSE06": 1.17, "DD-r²SCAN": 1.3, "HISS": 1.36, "r²SCAN": 0.87}, "Marcus's_barrier_eV": {"HSE06": 0.37, "DD-r²SCAN": 0.49, "HISS": 0.48, "r²SCAN": 0.17}, "emitted_light_eV": {"HSE06": 0.79, "DD-r²SCAN": 0.92, "HISS": 0.94, "r²SCAN": 0.52}, "its_width_at_0_K_eV": {"HSE06": 0.35, "DD-r²SCAN": 0.36, "HISS": 0.37, "r²SCAN": 0.34}, "absorbed_light_that_frees_the_carrier_eV": {"HSE06": 1.59, "DD-r²SCAN": 1.73, "HISS": 1.83, "r²SCAN": 1.25}, "doubts_on_the_cross_section": "In HSE06 the capture releases over three times its relaxation energy, where one vibration gives far too little, and other routes usually take over.", "direct_multiphonon_cross_section_at_300_K_cm²": {"HSE06": 1.1e-17, "DD-r²SCAN": 1.5e-18, "HISS": 1.7e-18, "r²SCAN": 3e-16}, "its_range_among_the_hybrids_in_decades": 0.9, "in_HSE06": {"coupling_eV_per_u½Å": 0.046, "coupling_taken_at": "Si_C–Si_C(+1)", "Sommerfeld_factor_at_300_K": 1.0, "coefficient_at_300_K_cm³_per_s": 9.8e-11, "cross_section_cm²": {"150 K": 8.5e-18, "450 K": 1.8e-17}, "its_activation_energy_near_300_K_eV": 0.02}}, "agreement_between_methods": {"the_level_lies": {"in the gap's lower half": "HSE06, DD-r²SCAN, HISS and r²SCAN"}, "the_lower_barrier_on_the_curves_is": {"the hole's": "HSE06, DD-r²SCAN, HISS and r²SCAN"}, "the_electron's_capture_is": {"inverted": "HSE06, DD-r²SCAN, HISS and r²SCAN"}, "the_hole's_capture_is": {"inverted": "HSE06, DD-r²SCAN, HISS and r²SCAN"}, "range_of_λ_among_the_hybrids_as_percent_of_its_mean": 10}, "atoms_in_HSE06": {"orbital_that_takes_the_carrier": "By Löwdin's projections at x = 0.5 and one k-point, which can make like atoms differ, it has 17% on Si2 (mostly p), 17% on Si1 (mostly p), 14% on Si5 (mostly p), 8% on Si8 (mostly p), 8% on Si9 (mostly p) and 5% on C2 (mostly p), and 5% on the half of the atoms that is furthest from the defect.", "bonds_and_near_distances_that_change_most_Å_from_+1_to_0": ["Si8–Si2 2.229 → 2.147", "Si9–Si1 2.229 → 2.147", "C3–Si10 1.877 → 1.840", "C2–Si10 1.876 → 1.840", "Si5–C1 1.805 → 1.835", "Si1–Si5 2.173 → 2.144"], "columns": "atom | place at x = 0, in Å from the defect's middle | move to x = 1, in Å | moments at x = 0 and 1, in μB", "about_those_places": "The cell is periodic, and some of these atoms lie nearer to each other, or to the defect's middle, by their images in the next cell than by these places."}, "curves_in_HSE06": {"columns": "x | Q in u½Å | the cell's energy in eV above its own minimum, of Si_C–Si_C(+1) | of Si_C–Si_C(0). Brackets mark a point that the curve leaves out, as one charge's electrons are changing their state there or before it, and a dash one that wasn't obtained.", "points": ["-2.99 | -3.51 | 2.624 | (4.491)", "-2.21 | -2.59 | 1.404 | 3.023", "-1.44 | -1.69 | 0.598 | 1.827", "-0.69 | -0.81 | 0.138 | 0.910", "0.00 | 0.00 | 0.000 | 0.329", "0.25 | 0.29 | 0.018 | 0.187", "0.50 | 0.59 | 0.074 | 0.084", "0.75 | 0.88 | 0.166 | 0.021", "1.00 | 1.17 | 0.296 | 0.000", "1.64 | 1.93 | 0.806 | 0.146", "2.30 | 2.70 | 1.588 | 0.611", "2.94 | 3.46 | (2.583) | 1.413", "3.60 | 4.23 | – | 2.617"]}, "host_crystal": {"primitive_cell_Å": ["3.0779 0.0000 0.0000", "-1.5390 2.6655 0.0000", "0.0000 0.0000 10.0772"], "supercell_matrix": [[0, 4, 0], [2, -1, -1], [-5, -2, 0]], "nearest_image_Å": 12.3, "means_over_directions_in_r²SCAN": {"optical_permittivity": 6.64, "static_permittivity": 10.0, "mean_longitudinal_optical_phonon_meV": 121}, "masses_of_one_band_and_valley_in_HSE06": {"electron": {"density_of_states": 0.35, "harmonic_mean": 0.34}, "hole": {"density_of_states": 1.6, "harmonic_mean": 0.68}}}, "notes_on_the_results": {"notes_with_values_in_HSE06_unless_they_name_another_method": ["This Si_C–Si_C(0) lies 0.07 eV above the lowest that was found at that charge, which lies on the hexagonal site of C and the quasi-cubic site of C. The level between the two charges' lowest states, which needs a change of site, is at 1.10 eV from the valence band's edge."]}, "run_times": ["HSE06 relaxation and search for lower electronic states in our DFT code, 4 runs (160 atoms): 18 to 26 s each on one H100.", "HSE06 in our DFT code: both charges' relaxations, the points of both curves, and the searches for lower electronic states (160 atoms): 162 s on one H100.", "HSE06 relaxation of the perfect supercell, and band edges in the primitive cell, in our DFT code (160 atoms): 12 s on one H200.", "HSE06 electron–phonon couplings with the band edges in our DFT code (160 atoms): 87 s on one H100.", "DD-r²SCAN in our DFT code: both charges' relaxations, the points of both curves, and the searches for lower electronic states (160 atoms): 199 s on one H100.", "DD-r²SCAN relaxation of the perfect supercell, and band edges in the primitive cell, in our DFT code (160 atoms): 15 s on one H100.", "HISS in our DFT code: both charges' relaxations, the points of both curves, and the searches for lower electronic states (160 atoms): 215 s on one H100.", "HISS relaxation of the perfect supercell, and band edges in the primitive cell, in our DFT code (160 atoms): 33 s on one H200.", "r²SCAN in our DFT code: both charges' relaxations, the points of both curves, and the searches for lower electronic states (160 atoms): 822 s on 32 vCPUs (AMD EPYC 9755).", "r²SCAN relaxation of the perfect supercell, and band edges in the primitive cell, in our DFT code (160 atoms): 17 s on 32 vCPUs (AMD EPYC)."]}